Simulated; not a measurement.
{"formula": "Ag5AsO6", "space_group": "C2/m", "property": "relaxed structure and formation energy", "method": {"name": "r²SCAN", "program": "dft", "known_error": "On oxides and halides in our tests, it missed measured formation enthalpies by 0.07 eV per atom and volumes by 1% on average. Its competing phases and elements may have used any of our builds. Put on one zero, their energies agreed within 0.13 meV per atom in nine of ten, but about one magnetic run in fifty ended in another state."}, "notes": ["A learned potential took the relaxation's first steps, and DFT finished it. No distortion of lower symmetry was looked for, except any that an order of spins or orbitals brings, so the crystal may be unstable against one.", "The hull is built from a list of measured and predicted phases of these elements, in the same method. Most of those were relaxed by a learned potential and then loosely by DFT, which in a few left the potential's cell as it was.", "In our tests the cohesive energies of 22 transition metals missed by 0.4 eV per atom on average, and a compound carries its elements' errors in proportion.", "The states at the Fermi level are averaged over about 0.1 eV.", "A label such as Ag1 counts that element's sites, in the structure's order.", "The formation energy is relative to fcc Ag, black As (not its usual form) and O₂ molecules.", "Our list of phases has no other structure of this formula, so none was compared."], "caution": "Some of these results are doubtful; see the notes after them.", "structure": {"cell": {"a": 5.864, "b": 9.825, "c": 5.809, "beta": 114.82}, "sites": [["Ag", "2a", 0, 0, 0], ["Ag", "4g", 0, 0.3431, 0], ["Ag", "4h", 0, 0.1762, 0.5], ["As", "2d", 0, 0.5, 0.5], ["O", "4i", 0.2737, 0, 0.6451], ["O", "8j", 0.1892, 0.3666, 0.7286]], "relaxed_in": "r²SCAN", "before_relaxation": {"source": "a calculated one from the Alexandria database", "space_group": "C2/m", "cell": {"a": 6.001, "b": 10.026, "c": 5.866, "beta": 114.75}, "sites": [["Ag", "2a", 0, 0, 0], ["Ag", "4g", 0, 0.3472, 0], ["Ag", "4h", 0, 0.1763, 0.5], ["As", "2d", 0, 0.5, 0.5], ["O", "4i", 0.2702, 0, 0.6401], ["O", "8j", 0.1851, 0.3668, 0.7324]]}}, "values": {"formation_energy_eV_per_atom": -0.484, "energy_above_hull_meV_per_atom": 72, "cohesive_energy_eV_per_atom": 3.34, "band_gap_eV": 0.0, "states_at_fermi_level_per_eV_per_atom": 0.42, "unenhanced_sommerfeld_coefficient_mJ_per_K2_per_mol_of_atoms": 0.99, "density_g_per_cm3": 7.77, "volume_Å3_per_atom": 12.66, "magnetic_order": "none", "dimensions_of_bonding": 3, "is_polar": false, "nearest_neighbours_Å": {"As–O": 1.85, "Ag–O": 2.26}, "neighbours": {"Ag1": "4 O at 2.26 Å [AgO₄ square, angles 71 to 109°]", "Ag2": "6 O (2 at 2.29, 2 at 2.47 and 2 at 2.76 Å) and 3 Ag (1 at 3.08 and 2 at 3.15 Å)", "Ag3": "6 O (2 at 2.27, 2 at 2.29 and 2 at 2.70 Å) and 2 Ag at 3.15 Å", "As": "6 O (2 at 1.85 and 4 at 1.86 Å) [AsO₆ octahedron]", "O1": "1 As at 1.85 Å and 4 Ag (2 at 2.27 and 2 at 2.47 Å)", "O2": "1 As at 1.86 Å and 5 Ag (3 at 2.26 to 2.29 and 2 at 2.70 to 2.76 Å)"}, "lowest_mixture_of_other_formulas": [{"formula": "Ag3AsO4", "space_group": "C2/c", "share_of_atoms": 0.667, "formation_energy_eV_per_atom": -0.757, "structure_is_by_analogy": true}, {"formula": "AgO", "space_group": "P2_1/c", "share_of_atoms": 0.333, "formation_energy_eV_per_atom": -0.156, "structure_is_from": "the Materials Project"}], "energy_above_that_mixture_meV_per_atom": 72}, "notes_on_the_results": {"notes": ["Through its 4 O, Ag1 shares edges with 2 Ag and 2 As, and corners with 12 Ag (Ag–O–Ag 85 to 158°). Through its 6 O, Ag2 shares edges with 8 Ag and 2 As, and corners with 6 Ag (Ag–O–Ag 93 to 161°) and 2 As. Through its 6 O, Ag3 shares edges with 7 Ag and 3 As, and corners with 8 Ag (Ag–O–Ag 85 to 161°). Through its 6 O, As shares edges with 12 Ag, and corners with 4 Ag.", "No lower state came from starting with parallel or opposed spins.", "By the formula's charges, there are holes on its Ag or its anions, which r²SCAN may spread too far. So the real crystal may have moments or a gap, as most other salts with such holes do in our calculations."]}, "run_times": {"relaxation_and_ground_state": ["The learned potential PET-MAD, first guess at the structure, which DFT may not use (12 atoms): 12 s on 4 vCPUs (AMD EPYC).", "r²SCAN single point, 3 runs (12 atoms): from 16 s to 20 s (both of those: 192 k-points, light settings) on 4 vCPUs (Intel Xeon), summing to 56 s.", "r²SCAN single point, 14 runs: from 6 s (12 atoms, 192 k-points, spin-polarised, light settings) to 39 s (24 atoms, 96 k-points, spin-polarised, light settings) on 16 vCPUs, summing to 2.7 min.", "r²SCAN relaxation (12 atoms, 256 k-points, 6 steps): 9 s on 16 vCPUs (AMD EPYC).", "r²SCAN single point with band energies (12 atoms, 288 k-points, bands at 432 k-points): 17 s on 16 vCPUs (AMD EPYC).", "Together these used 55 vCPU-minutes."]}}